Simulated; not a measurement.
{"formula": "HfCo2Ni", "space_group": "P4/mmm", "property": "orbital make-up of the electronic states", "method": {"name": "r²SCAN, with Löwdin's projections of the states", "program": "our DFT code", "known_error": "In our tests on 61 crystals, our DFT code and VASP agreed within 0.05 eV on a centre and 1 point on a share nine times in ten, but another choice of orbitals often changes a share by 10 to 60% of itself, and typically moves a centre by 0.1 eV, or by 0.3 for an early metal's d and 0.7 for a metal's p."}, "notes": ["Our DFT code projects the states on free atoms' orbitals, made orthogonal by Löwdin's method, and our own script averages over energy, so counts and shares are approximate.", "A shell's centre is the mean energy of the middle 80% of its filled states, over all its element's atoms, and its marks are the means around their 10% and 90% points. Its count includes its share of the bonds, so a formally empty shell has one too.", "Energies are from the Fermi level, and states are counted down to −12 eV, or −17 for Hf 5d. A shell may have gaps between its marks, so its centre is a mean and needn't be a level. Weight in a distant band can pull a mark far out, and the centre too.", "Densities of states are of both spins, and are converged to about 5%, except beside narrow peaks and in dips. Those at the Fermi level are averaged over about 0.1 eV, so beside a steep edge they take in its tail.", "The rest of the states lies in shells that aren't named, such as most elements' outer s, or in no orbital, as between the atoms. Most metals' empty p shells aren't projected on, so their neighbours' counts and shares take in part of that weight.", "These states are calculated without spin–orbit coupling, which would split Hf 5d.", "The remaining notes are on the crystal's structure and ground state.", "r²SCAN puts the magnetic metals Cr, Fe and Co too low in energy beside many of their compounds, so one that has been made can seem unstable, most of all where that element is among its competing phases.", "r²SCAN can give a metal moments that are too large, or that the real one lacks, and can choose the wrong order."], "structure": {"cell": {"a": 3.649, "c": 3.84}, "sites": [["Hf", "1a", 0, 0, 0], ["Co", "2e", 0, 0.5, 0.5], ["Ni", "1c", 0.5, 0.5, 0]], "relaxed_in": "r²SCAN", "starting_structure": "a calculated one from the Alexandria database"}, "values": {"filled_shells": {"Hf 5d": {"electrons_per_atom": 3.3, "centre_eV": -3.15, "lower_mark_eV": -4.9, "upper_mark_eV": -1.0}, "Co 3d": {"electrons_per_atom": 7.8, "centre_eV": -2.24, "lower_mark_eV": -4.0, "upper_mark_eV": -0.8}, "Ni 3d": {"electrons_per_atom": 8.8, "centre_eV": -2.22, "lower_mark_eV": -3.8, "upper_mark_eV": -1.1}}, "states_at_the_fermi_level_per_eV_per_atom": 0.54, "mean_states_per_eV_per_atom_in_ranges_from_the_fermi_level": {"−1.5 to 0 eV": 1.3, "−0.3 to 0 eV": 0.6, "0 to 0.3 eV": 0.43, "0 to 1.5 eV": 0.63}, "shares_at_the_fermi_level_percent": {"Co 3d": 72, "Hf 5d": 9, "Ni 3d": 6, "the rest": 12}, "states_at_the_fermi_level_per_eV_per_atom_of_its_element": {"Hf 5d": 0.2, "Co 3d": 0.78, "Ni 3d": 0.13}}, "ground_state": {"method": "r²SCAN", "program": "our DFT code", "energy_above_hull_meV_per_atom": 95, "magnetic_order": "ferromagnetic"}, "notes_on_the_results": {"notes": ["Within 1.5 eV of the Fermi level the density of states, per eV and atom and averaged over about 0.1 eV, is highest (2.32) at the lower end of that range. Within 1.5 eV of the Fermi level it is lowest (0.32) at +0.50 eV."]}, "run_times": {"this_property": ["Our DFT code, r²SCAN single point with density of states (4 atoms, 900 k-points, 5,508-point k-mesh for the density of states, spin-polarised): 85 s on 4 vCPUs (AMD EPYC)."]}}